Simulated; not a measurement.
{"formula": "ZnWO4", "space_group": "P2/c", "property": "an insulator's gap by self-consistent GW, with excitons in the screening", "method": {"name": "QSGW with the vertex, starting from the crystal as relaxed in r²SCAN", "program": "VASP 6.6.1; our DFT code", "as_run": ["QSGW with the vertex, by VASP on top of our DFT code's G₀W₀, on the structure that r²SCAN relaxed in our DFT code, without spin–orbit coupling or phonons. Starting from HSE06, the levels and orbitals are iterated in both G and the screening, first plainly and then with the attraction between electrons and holes in the screening."], "by_quantity": ["band gap, least direct gap: QSGW with the vertex"], "in_general": "Quasiparticle self-consistent GW, with a vertex that adds the attraction between electrons and holes to its screening, and so removes most of plain QSGW's excess. A like method missed measured gaps by 0.3 eV on average over 101 crystals (Großmann and colleagues, 2025). Spin–orbit coupling and phonons, which both narrow gaps, are left out. Our DFT code calculates the first step and VASP the further cycles. Our own scripts extrapolate the first step in plane waves and k-points, add the cycles' change, corrected for their coarse mesh, and interpolate onto denser bands.", "caveats": ["The vertex's step is from 12 k-points, with 42 filled bands and 19 empty ones. The numerical error is about ±0.24 eV, its largest part from the vertex's bands and cycles."]}, "notes": ["QSGW with the vertex, by VASP on top of our DFT code's G₀W₀, on the structure that r²SCAN relaxed in our DFT code, without spin–orbit coupling or phonons. Starting from HSE06, the levels and orbitals are iterated in both G and the screening, first plainly and then with the attraction between electrons and holes in the screening.", "The attraction between electrons and holes makes the electrons screen more strongly, and that is what narrows the gap.", "Spin–orbit coupling on W can narrow the gap by tenths of an eV or more where its p or d states form a band edge, above all a degenerate one."], "values": {"band_gap_by_QSGW_with_the_vertex_in_eV": 5.23, "least_direct_gap_by_QSGW_with_the_vertex_in_eV": 5.33}, "structure": {"cell": {"a": 4.675, "b": 5.725, "c": 4.912, "beta": 90.57}, "sites": [["Zn", "2e", 0, 0.1797, 0.25], ["W", "2f", 0.5, 0.683, 0.25], ["O", "4g", 0.2438, 0.124, 0.5969], ["O", "4g", 0.2832, 0.394, 0.0635]], "relaxed_in": "r²SCAN", "starting_structure": "a measured one from the Crystallography Open Database"}, "notes_on_the_results": {"notes": ["Band gap by QSGW with the vertex: 5.23 eV, indirect, from a point near k = (0.24, 0.5, 0.39) to the zone-boundary point k = (0, 0.5, 0). The least direct gap is 5.33 eV, at the zone-boundary point k = (0, 0.5, 0). Other k-points, in another valley or along a flat band, lie so near an edge in energy that whether the gap is direct is too close to tell. Here k is in the reciprocal axes of the conventional cell.", "Between the two edge states HSE06 gives a gap of 4.44 eV, one step of GW from it gives 4.86, QSGW gives 5.54 and QSGW with the vertex gives 5.23."], "on_the_method": {"uncertainty_of_the_calculation": {"band gap": "0.24 eV"}}}, "run_times": {"this_calculation": ["Our DFT code, G₀W₀@HSE06 quasiparticle energies with their ground state (12 atoms, 3×3×3 k-mesh, 349 bands, 100 eV screening cutoff): 20 min on 4 vCPUs (Intel Xeon).", "Our DFT code, G₀W₀@HSE06 quasiparticle energies with their ground state (12 atoms, 48 k-points, 349 bands, 100 eV screening cutoff): 6.6 min on 16 vCPUs (Intel Xeon).", "Our DFT code, G₀W₀@r²SCAN quasiparticle energies with their ground state, 4 runs (12 atoms, 4 k-points): from 20 s (349 bands, 100 eV screening cutoff) to 13 min (1,324 bands, 260 eV screening cutoff) on 4 vCPUs (Intel Xeon), summing to 16 min.", "Our DFT code, r²SCAN single point with band energies, 2 runs (12 atoms, 72 k-points): 4 s (bands at 5 k-points) and 5 s (bands at 22 k-points) on 4 vCPUs."]}}